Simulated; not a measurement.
{"formula": "MoO2(HPO4)·H2O", "space_group": "P2_1/m", "property": "phonon spectrum", "method": {"name": "harmonic phonons by finite displacements in r²SCAN+rVV10", "program": "Our DFT code for the forces and phonopy 4.13 for the interpolation, with our own scripts for the force constants and sums", "known_error": "In our tests of r²SCAN, 11 of 136 crystals with a measured structure had an imaginary mode, and in 7 crystals whose lowest mode was at 20i to 73i cm⁻¹, VASP's lay within 9 cm⁻¹ of it."}, "notes": ["The force constants are from frozen waves at 8 distinct wavevectors, on a superlattice that is at least 12 Å across.", "The LO–TO splitting is from Born charges and ε∞ found by perturbation theory in our DFT code with r²SCAN.", "The optical frequencies at Γ are without the shift of the longitudinal modes.", "The zone's boundary is listed only where a wave doubles the cell.", "The dispersion's lines are in the reciprocal axes of the conventional cell, and run from Γ up to the wave that doubles the primitive cell. A point with * is interpolated, which is least sure for the lowest branches, and can make a real mode imaginary. At ζ = 0 the longitudinal modes have their shift for that direction.", "A negative frequency is an imaginary one.", "Wavevectors q are in the reciprocal axes of the conventional cell.", "The remaining notes are on the crystal's structure and ground state.", "In a wide-gap oxide of Ti, V, Nb, Ta, Mo or W, the gap in r²SCAN+rVV10 is typically 0 to 15% below the measured edge of absorption, by our tests."], "caution": "Some of these results are doubtful; see the notes after them.", "values": {"has_imaginary_modes": true, "most_imaginary_frequency_cm-1": -223, "most_imaginary_at": "q = (1/2, 0, 1/2)", "highest_frequency_cm-1": 3752, "optical_frequencies_at_gamma_cm-1": [-210, -194, -21, 48, 80, 88, 116, 117, 133, 135, 155, 178, 182, 191, 221, 224, 230, 232, 242, 253, 257, 271, 284, 291, 298, 333, 369, 371, 385, 403, 408, 410, 423, 426, 437, 490, 493, 518, 525, 544, 562, 571, 575, 627, 629, 758, 773, 899, 903, 957, 959, 984, 986, 989, 990, 1089, 1094, 1124, 1163, 1202, 1214, 1597, 1600, 3044, 3056, 3639, 3640, 3732, 3734], "highest_longitudinal_frequency_at_gamma_cm-1": 3752, "frequencies_at_zone_boundary_cm-1": {"q = (1/2, 0, 1/2)": [-223, -168, 34, 41, 48, 52, 70, 73, 84, 123, 135, 136, 149, 162, 176, 188, 204, 221, 229, 230, 231, 245, 245, 259, 267, 269, 286, 294, 348, 368, 372, 383, 406, 407, 408, 415, 415, 437, 482, 499, 528, 533, 550, 574, 576, 592, 613, 623, 761, 769, 898, 900, 966, 970, 987, 990, 996, 1004, 1093, 1106, 1127, 1173, 1196, 1216, 1597, 1607, 3046, 3061, 3638, 3644, 3735, 3747], "q = (0, 0, 1/2)": [-220, -190, 36, 43, 50, 55, 62, 83, 87, 120, 122, 135, 154, 173, 174, 181, 202, 217, 220, 229, 235, 241, 247, 249, 264, 277, 280, 286, 351, 375, 376, 383, 406, 411, 414, 419, 426, 429, 487, 493, 522, 526, 551, 574, 578, 599, 612, 617, 762, 769, 912, 938, 955, 977, 986, 988, 989, 995, 1086, 1105, 1125, 1163, 1202, 1276, 1599, 1607, 3056, 3090, 3638, 3644, 3734, 3747], "q = (1/2, 0, 0)": [-217, -177, 23, 42, 44, 70, 89, 89, 95, 108, 131, 135, 147, 157, 169, 184, 197, 211, 215, 232, 235, 242, 255, 265, 270, 275, 276, 300, 334, 369, 371, 385, 404, 405, 418, 423, 426, 426, 483, 502, 526, 531, 545, 562, 572, 574, 626, 628, 758, 772, 900, 924, 962, 963, 987, 990, 996, 1011, 1098, 1100, 1128, 1171, 1188, 1239, 1594, 1604, 3048, 3109, 3640, 3648, 3731, 3735], "q = (0, 1/2, 1/2)": [-156, -156, 44, 44, 51, 51, 117, 117, 129, 129, 148, 148, 164, 164, 176, 176, 209, 209, 225, 225, 238, 238, 253, 253, 270, 270, 314, 314, 359, 359, 379, 379, 392, 392, 416, 416, 430, 430, 496, 496, 521, 521, 551, 551, 594, 594, 622, 622, 764, 764, 916, 916, 960, 960, 984, 984, 1060, 1060, 1082, 1082, 1154, 1154, 1223, 1223, 1601, 1601, 3063, 3063, 3639, 3639, 3736, 3736], "q = (1/2, 1/2, 1/2)": [-148, -148, 57, 57, 72, 72, 98, 98, 138, 138, 154, 154, 160, 160, 189, 189, 204, 204, 215, 215, 241, 241, 257, 257, 289, 289, 310, 310, 357, 357, 371, 371, 395, 395, 420, 420, 426, 426, 488, 488, 528, 528, 553, 553, 592, 592, 623, 623, 763, 763, 897, 897, 968, 968, 996, 996, 1055, 1055, 1084, 1084, 1167, 1167, 1195, 1195, 1600, 1600, 3051, 3051, 3640, 3640, 3736, 3736], "q = (0, 1/2, 0)": [-148, -148, 20, 20, 46, 46, 76, 76, 135, 135, 139, 139, 169, 169, 181, 181, 207, 207, 212, 212, 259, 259, 264, 264, 285, 285, 314, 314, 363, 363, 373, 373, 389, 389, 425, 425, 431, 431, 499, 499, 520, 520, 556, 556, 575, 575, 635, 635, 768, 768, 900, 900, 961, 961, 984, 984, 1055, 1055, 1102, 1102, 1166, 1166, 1206, 1206, 1598, 1598, 3048, 3048, 3639, 3639, 3733, 3733], "q = (1/2, 1/2, 0)": [-141, -141, 43, 43, 74, 74, 115, 115, 120, 120, 150, 150, 161, 161, 173, 173, 206, 206, 229, 229, 231, 231, 270, 270, 280, 280, 302, 302, 357, 357, 376, 376, 393, 393, 411, 411, 432, 432, 494, 494, 522, 522, 557, 557, 574, 574, 634, 634, 764, 764, 907, 907, 965, 965, 990, 990, 1060, 1060, 1081, 1081, 1163, 1163, 1206, 1206, 1597, 1597, 3062, 3062, 3642, 3642, 3732, 3732]}, "dispersion_cm-1": {"(ζ, 0, 0)": {"ζ = 0": [-210, -194, -21, 0, 0, 0, 48, 80, 88, 117, 117, 133, 135, 155, 178, 187, 191, 221, 224, 230, 232, 249, 253, 257, 271, 285, 291, 298, 333, 369, 373, 385, 403, 408, 423, 425, 426, 438, 490, 493, 522, 525, 544, 562, 572, 575, 629, 629, 758, 773, 899, 913, 959, 959, 986, 989, 991, 1013, 1094, 1102, 1124, 1171, 1202, 1237, 1597, 1608, 3044, 3109, 3639, 3648, 3732, 3734], "ζ = 1/4*": [-215, -184, 7, 31, 32, 49, 76, 85, 89, 102, 132, 135, 145, 156, 168, 174, 201, 217, 224, 228, 236, 241, 253, 259, 272, 284, 284, 299, 333, 369, 372, 385, 403, 406, 422, 424, 425, 432, 485, 499, 523, 528, 545, 562, 572, 574, 628, 629, 758, 772, 900, 919, 960, 960, 987, 990, 993, 1012, 1095, 1101, 1126, 1170, 1196, 1238, 1596, 1606, 3045, 3110, 3639, 3648, 3732, 3735], "ζ = 1/2": [-217, -177, 23, 42, 44, 70, 89, 89, 95, 108, 131, 135, 147, 157, 169, 184, 197, 211, 215, 232, 235, 242, 255, 265, 270, 275, 276, 300, 334, 369, 371, 385, 404, 405, 418, 423, 426, 426, 483, 502, 526, 531, 545, 562, 572, 574, 626, 628, 758, 772, 900, 924, 962, 963, 987, 990, 996, 1011, 1098, 1100, 1128, 1171, 1188, 1239, 1594, 1604, 3048, 3109, 3640, 3648, 3731, 3735]}, "(0, ζ, 0)": {"ζ = 0": [-194, -143, -21, 0, 0, 0, 48, 88, 90, 116, 117, 133, 135, 158, 178, 182, 191, 224, 224, 232, 242, 253, 257, 261, 284, 286, 291, 298, 369, 371, 379, 385, 403, 410, 423, 425, 426, 437, 493, 518, 522, 525, 548, 562, 571, 575, 627, 629, 768, 773, 899, 903, 957, 959, 984, 989, 991, 1089, 1094, 1124, 1159, 1163, 1202, 1214, 1597, 1600, 3044, 3056, 3639, 3640, 3732, 3734], "ζ = 1/4*": [-177, -140, -15, 29, 43, 44, 67, 79, 116, 122, 133, 139, 152, 163, 169, 193, 196, 216, 218, 219, 246, 258, 261, 264, 284, 284, 297, 303, 367, 368, 379, 381, 395, 397, 424, 427, 428, 435, 495, 515, 519, 523, 539, 568, 572, 577, 630, 634, 767, 771, 899, 902, 958, 960, 982, 988, 1015, 1083, 1093, 1115, 1163, 1166, 1202, 1211, 1597, 1600, 3045, 3053, 3639, 3639, 3732, 3734], "ζ = 1/2": [-148, -148, 20, 20, 46, 46, 76, 76, 135, 135, 139, 139, 169, 169, 181, 181, 207, 207, 212, 212, 259, 259, 264, 264, 285, 285, 314, 314, 363, 363, 373, 373, 389, 389, 425, 425, 431, 431, 499, 499, 520, 520, 556, 556, 575, 575, 635, 635, 768, 768, 900, 900, 961, 961, 984, 984, 1055, 1055, 1102, 1102, 1166, 1166, 1206, 1206, 1598, 1598, 3048, 3048, 3639, 3639, 3733, 3733]}, "(0, 0, ζ)": {"ζ = 0": [-210, -194, -21, 0, 0, 0, 48, 80, 88, 116, 117, 133, 135, 155, 178, 190, 191, 221, 224, 230, 232, 244, 253, 266, 271, 289, 291, 298, 333, 369, 378, 385, 403, 408, 412, 423, 426, 438, 490, 493, 521, 525, 544, 562, 575, 581, 629, 631, 758, 773, 899, 935, 959, 974, 986, 989, 991, 1000, 1089, 1094, 1124, 1167, 1202, 1283, 1597, 1604, 3044, 3104, 3639, 3643, 3732, 3749], "ζ = 1/4*": [-215, -192, 13, 28, 30, 47, 59, 71, 93, 110, 123, 138, 142, 168, 170, 177, 205, 218, 226, 227, 234, 240, 247, 263, 266, 282, 286, 294, 342, 372, 378, 384, 405, 409, 416, 419, 427, 432, 488, 493, 522, 526, 548, 569, 575, 587, 624, 625, 760, 771, 905, 936, 956, 976, 987, 988, 990, 997, 1087, 1100, 1125, 1165, 1202, 1280, 1598, 1606, 3049, 3098, 3638, 3643, 3733, 3748], "ζ = 1/2": [-220, -190, 36, 43, 50, 55, 62, 83, 87, 120, 122, 135, 154, 173, 174, 181, 202, 217, 220, 229, 235, 241, 247, 249, 264, 277, 280, 286, 351, 375, 376, 383, 406, 411, 414, 419, 426, 429, 487, 493, 522, 526, 551, 574, 578, 599, 612, 617, 762, 769, 912, 938, 955, 977, 986, 988, 989, 995, 1086, 1105, 1125, 1163, 1202, 1276, 1599, 1607, 3056, 3090, 3638, 3644, 3734, 3747]}}, "density_of_states": {"bin_width_cm-1": 200, "percent_of_modes": [20, 23, 18, 6, 9, 9, 2, 2, 1, 0, 0, 0, 0, 0, 0, 3, 0, 0, 6], "percent_imaginary": 2.8}, "mean_frequency_cm-1": null, "zero_point_energy_meV_per_atom": null, "vibrational_entropy_J_per_K_mol_atoms": null, "isochoric_heat_capacity_J_per_K_mol_atoms": null}, "structure": {"cell": {"a": 6.652, "b": 6.317, "c": 6.994, "beta": 110.7}, "sites": [["Mo", "2e", 0.2228, 0.25, 0.3351], ["H", "2e", 0.5008, 0.25, 0.8021], ["H", "2e", 0.7542, 0.25, 0.2047], ["H", "2e", 0.8429, 0.25, 0.4445], ["P", "2e", 0.8394, 0.25, 0.8342], ["O", "2e", 0.0421, 0.25, 0.0184], ["O", "2e", 0.2896, 0.25, 0.5952], ["O", "2e", 0.4603, 0.25, 0.2989], ["O", "2e", 0.6458, 0.25, 0.9125], ["O", "2e", 0.8841, 0.25, 0.325], ["O", "4f", 0.1765, 0.5602, 0.3073]], "relaxed_in": "r²SCAN+rVV10", "starting_structure": "a measured one, of the deuterated compound, from the Crystallography Open Database"}, "ground_state": {"method": "r²SCAN+rVV10", "program": "our DFT code", "energy_above_hull_meV_per_atom": 0, "magnetic_order": "none"}, "notes_on_the_results": {"notes": ["There are imaginary modes at 8 of the 8 wavevectors that were calculated. The lowest calculated mode is 223i cm⁻¹ at q = (1/2, 0, 1/2). It has 76% of its kinetic energy on H and 23% on O, and moves the atoms mostly along b. H moves furthest. So the crystal would distort at 0 K, unless zero-point motion prevents it. Heat can make such a structure stable, which harmonic phonons can't show.", "The sums over the modes don't count as values, since they need every mode to be real. With every imaginary mode, which is 2.8% of all, taken as a real one of the same size, the sums over the zone give a mean frequency of 760 cm⁻¹, a zero-point energy of 141.4 meV per atom, and at 298 K an entropy of 16.0 and a heat capacity of 14.7 J/(K·mol of atoms). The lowest gap in the spectrum runs from 315 to 333 cm⁻¹."]}, "run_times": {"this_property": ["Our DFT code, r²SCAN+rVV10 single point (24 atoms, 48 k-points): 16 s on 4 vCPUs (AMD EPYC).", "Our DFT code, r²SCAN+rVV10 single point, 191 runs: from 5 s (24 atoms, 48 k-points) to 24 s (48 atoms, 24 k-points) on 16 vCPUs, summing to 41 min.", "Our DFT code, r²SCAN DFPT permittivity and Born charges with their ground state (24 atoms, 36 k-points, further k-points of its own for the field's response): 21 s on 16 vCPUs (AMD EPYC).", "phonopy, phonon spectrum and thermal properties from given force constants (24 atoms): 8 s on 4 vCPUs (AMD EPYC).", "phonopy, phonon density of states from given force constants (24 atoms): 4 s on 4 vCPUs (AMD EPYC).", "phonopy, phonon dispersion from given force constants (24 atoms): 2 s on 4 vCPUs (AMD EPYC).", "Together these used 11 vCPU-hours."]}}